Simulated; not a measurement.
{"formula": "Ba2MgIrO6", "space_group": "Fm-3m", "property": "quasiparticle band gap", "method": {"name": "G₀W₀ from r²SCAN, without phonons or spin–orbit coupling", "program": "VASP 6.6.1", "known_error": "We have no test on such magnets, and in our tests on 16 magnetic insulators of 3d metals, G₀W₀ from r²SCAN missed the measured gap, mostly an optical one, by 0.35 eV on average and by 1.1 at worst, and was usually too narrow."}, "notes": ["Whether the gap is direct is judged in the zone of the magnetic cell, which is twice as large as the crystal's primitive cell and folds its bands.", "Spin–orbit coupling on Ir could move the gap by tenths of an eV or more, either way.", "VASP gives the quasiparticle levels, in the ground state's magnetic order, and our own scripts extrapolate them in k-points and basis and interpolate them between k-points.", "The remaining notes are on the crystal's structure and ground state.", "The magnetic orders were compared without spin–orbit coupling, which is strong on Ir, and can change which is lowest.", "r²SCAN can choose the wrong magnetic order, or give one to a crystal that really has none."], "structure": {"cell": {"a": 8.08}, "sites": [["Ba", "8c", 0.25, 0.25, 0.25], ["Mg", "4a", 0, 0, 0], ["Ir", "4b", 0.5, 0.5, 0.5], ["O", "24e", 0.26, 0, 0]], "relaxed_in": "r²SCAN", "starting_structure": "a calculated one from the Alexandria database"}, "values": {"band_gap_eV": 1.38, "gap_type": "indirect", "least_direct_gap_eV": 1.54, "numerical_error_eV": 0.06, "band_gap_with_spin_orbit_eV": null, "band_gap_in_r²SCAN_eV": 0.48, "quasiparticle_weight_at_valence_top": 0.69, "quasiparticle_weight_at_conduction_bottom": 0.71}, "ground_state": {"method": "r²SCAN", "program": "our DFT code", "energy_above_hull_meV_per_atom": 0, "band_gap_eV": 0.48, "band_gap_with_spin_orbit_eV": 0.53, "magnetic_order": "antiferromagnetic"}, "notes_on_the_results": {"notes": ["By their charge within the atoms' spheres, the states at the top are 47% O p and 37% Ir d, and those at the bottom 50% Ir d and 26% O p. In these runs r²SCAN's own gap is 0.48 eV. The electrons' permittivity ε∞, in the RPA on r²SCAN's orbitals, is 6.2 on the finest mesh, and 6.7 on the one before. The quasiparticles' weights Z are 0.69 at the top and 0.71 at the bottom.", "Convergence: meshes of 2, 8 and 18 k-points, with the screening and the empty bands cut off at 100 eV, put the two edge states 1.39 eV apart. Extrapolating the mesh changes that by 0.00 eV, and extrapolating the basis by −0.01 eV. These steps are numerical, and only their sum is G₀W₀'s gap. The basis's effect was found on a coarse mesh, with cutoffs of up to 330 eV, and carried to these states by a fit on their orbitals. The gap's numerical error is about ±0.06 eV, mostly from the basis.", "With spin–orbit coupling and the spins along c, the gap is 1.34 eV. The shifts are those of like states in self-consistent r²SCAN+U, at the edges' k-points and others near them in energy. That run has a U of 4 eV, starts from the collinear filling of the d orbitals, and tries no other. These values with the coupling are unsure, since on Ir the coupling may be strong enough to reorder a shell or to bring another level to the gap, which such shifts would miss."]}, "run_times": {"this_property": ["Our DFT code, r²SCAN single point with band energies (20 atoms, 150 k-points, bands at 4 k-points, spin-polarised): 10 s on 16 vCPUs (Intel Xeon)."]}}